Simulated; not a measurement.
{"formula": "NiSc7Cl12", "space_group": "R-3", "property": "electric field gradients and quadrupole couplings", "method": {"name": "r²SCAN", "program": "our DFT code", "known_error": "In our tests on 74 crystals, none a known magnet or with a U, 83 quadrupole couplings lay typically 10% from the measured ones, but small ones can be far off, and in four salts with nearly degenerate d orbitals Fe's Mössbauer splittings were mostly 1.6 to 3 times too large."}, "notes": ["The gradients are for atoms at rest. Vzz is the tensor's principal value of largest size. A coupling is the size of eQVzz/h, for the isotope's tabulated quadrupole moment Q (Stone, IAEA, INDC(NDS)-0833, 2021). A site's number counts its element's sites in the structure's order.", "The gradient at Ni is less sure than the known error says. In our repeats of gradients over 0.3 × 10²¹ V/m² that passed our other checks, our DFT code's and VASP's sizes differed by over a quarter at 17 of 48 sites of Ni and 12 of 44 of Ir, against 4% of all others.", "The gradients are those of the magnetic state, whose order, uneven filling of the orbitals or slight distortion can give a site a gradient or an asymmetry that the structure's symmetry forbids. Where it makes a site's atoms differ, the largest is given. An NQR line leaves out the hyperfine field of that order, which would split it.", "The remaining notes are on the crystal's structure and ground state.", "r²SCAN can choose the wrong magnetic order, or give one to a crystal that really has none."], "caution": "Some of these results are doubtful; see the notes after them.", "structure": {"cell": {"a": 13.258, "c": 9.09}, "sites": [["Ni", "3a", 0, 0, 0], ["Sc", "3b", 0, 0, 0.5], ["Sc", "18f", 0.0439, 0.1662, 0.8481], ["Cl", "18f", 0.0233, 0.5844, 0.6584], ["Cl", "18f", 0.0487, 0.1763, 0.3357]], "relaxed_in": "r²SCAN", "starting_structure": "a calculated one from the Open Quantum Materials Database"}, "values": {"sites": {"Ni": {"Vzz_1e21_V_per_m2": -0.81, "asymmetry": 0.0, "isotope": "61Ni", "quadrupole_coupling_size_MHz": 3.19, "highest_NQR_line_MHz": 1.59}, "Sc1": {"Vzz_1e21_V_per_m2": -4.49, "asymmetry": 0.0, "isotope": "45Sc", "quadrupole_coupling_size_MHz": 23.9, "highest_NQR_line_MHz": 5.12}, "Sc2": {"Vzz_1e21_V_per_m2": -3.89, "asymmetry": 0.47, "isotope": "45Sc", "quadrupole_coupling_size_MHz": 20.7, "highest_NQR_line_MHz": 4.34}, "Cl1": {"Vzz_1e21_V_per_m2": -6.32, "asymmetry": 0.87, "Vzz_axis": "at 89° to its shortest bond (to Sc)", "isotope": "35Cl", "quadrupole_coupling_size_MHz": 12.5, "highest_NQR_line_MHz": 6.99}, "Cl2": {"Vzz_1e21_V_per_m2": -1.38, "asymmetry": 0.77, "Vzz_axis": "at 67° to its shortest bond (to Sc)", "isotope": "35Cl", "quadrupole_coupling_size_MHz": 2.73, "highest_NQR_line_MHz": 1.49}}}, "ground_state": {"method": "r²SCAN", "program": "our DFT code", "energy_above_hull_meV_per_atom": 0, "magnetic_order": "ferromagnetic", "kind_of_order_is_decided_in_this_method": false}, "notes_on_the_results": {"notes": ["By Löwdin's projections, Cl1's p orbital along the axis of Vzz holds 1.91 electrons, and the two across it 1.81 each on average; Cl2's p orbital along the axis of Vzz holds 1.84 electrons, and the two across it 1.82 each on average. These counts move charge from anions to cations, so they compare only between sites with like neighbours, and to about 0.03 electron. In our tests an imbalance of under 0.2 electron followed the gradient poorly.", "Where the asymmetry is near 1, Vzz's sign and axis say little.", "The remaining notes are on the crystal's structure and ground state.", "The magnetic order is undecided, since the lowest states are too close to rank with confidence. The spins lie 8.2 Å or more apart and hardly couple, so they would be paramagnetic at all but the lowest temperatures.", "Without a U, the gap in r²SCAN of a compound with moments on an open d shell can be several times too narrow."]}, "run_times": {"this_property": ["Our DFT code, r²SCAN single point with electric field gradients (20 atoms, 128 k-points, spin-polarised): 57 s on 16 vCPUs (AMD EPYC).", "Our DFT code, r²SCAN single point (20 atoms, 128 k-points, spin-polarised): 41 s on 16 vCPUs (AMD EPYC).", "Together these used 26 vCPU-minutes."]}}